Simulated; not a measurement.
{"material": "amorphous C₉₄Si₆ at 2.267 g/cm³", "family": "covalent amorphous films", "design": {"base": "C", "second": "Si", "second_percent": 6, "third": null, "third_percent": 0, "fourth": null, "fourth_percent": 0, "packing": 69}, "method": "VASP, version 6.6.1. Learned potentials (NEP89, and with Si also a NEP fitted to PBEsol) cool six melts of 100 to 155 atoms at the design's density, with springs that keep H₂, N₂ and O₂ from forming, and with Si also keep O from bonding to C or H. Each melt is cooled at four rates, and PET-MAD anneals the lowest in energy of those with no crystallites or stacked layers, so a design can end amorphous only because it was cooled faster. r²SCAN+rVV10 (PAW, one k-point) relaxes each glass's atoms at 0 K, and gives its stresses under strains of 1.5%, in which the potential proposes how the ions follow. Directions in which it slides are pinned, which can raise a modulus and lower κ, and a cell over 1.6 times as stiff as the median is left out. On four cells, r²SCAN gives the spectrum of independent electrons, whose empty bands are raised by HSE06's shift, and a finite field gives ε∞ and the Born charges, for κ. Where those miss their sum rule by over 0.015 e an atom the field is run again, and one that stays over 0.1 is left out. The index is from that ε∞, with the spectrum's dispersion. A cell has no ε∞ where its r²SCAN gap at the field's one k-point is under 0.25 eV, or where ε∞ differs by over 1.4 times between axes, is over 20, or lies far above its own spectrum's sum. Each cell's numbers of atoms are rounded so that it has an even number of electrons. The random starts are fixed, so a design always gives the same cells, and designs a point or two apart often share some.", "check_against_measurements": {"summary": "Against measurements on deposited films, at their measured densities, this method's mean error, and its root-mean-square error in a change, were: Young's modulus 15% high and 31% (9 cases, and 4 with no value); index 31% high and 76% (10 cases, and 7 with no value); dielectric constant κ 4% low and 23% (13 cases, and 1 with no value). Over amorphous materials of all sorts, they were 1% high and 2% for 50 bond lengths, and 1% high and 13% for 53 coordination numbers. The index did no better than predicting no change. No formation energy or thermal conductivity was compared.", "properties": {"Young's modulus": {"bar": "missed, with an error in a change of 31%, against a bar of 22% and 143% for predicting no change", "least_change_taken_as_resolved": "37%"}, "dielectric constant κ": {"bar": "missed, with an error in a change of 23%, against a bar of 15% and 40% for predicting no change", "least_change_taken_as_resolved": "27%"}, "mean bond length": {"bar": "missed, with an error in a change of 2.7% among films, against a bar of 2% and 22% for predicting no change", "least_change_taken_as_resolved": "4%"}, "mean coordination number": {"bar": "missed, with an error in a change of 13% (15% among films), against a bar of 10% and 69% for predicting no change", "least_change_taken_as_resolved": "17%"}}, "failed": {"refractive index": "an error in a change of 76%, against a bar of 3.5% and 18% for predicting no change"}}, "no_result": "Too few cells gave a relaxed glass. 4 of the 6 melts ended with crystallites or stacked layers, and are left out. Cell 3 gave no response to a field. Its gap in r²SCAN is under 0.25 eV, which is too narrow for a finite field. Cell 4 gave no response to a field. Its gap in r²SCAN is under 0.25 eV, which is too narrow for a finite field.", "run_times": ["melt and quenches on learned NEPs in LAMMPS, and an anneal on PET-MAD-S 1.6, 6 runs (100 atoms): 2,785 to 4,003 s each on 4 vCPUs (AMD EPYC, Intel Xeon).", "r²SCAN+rVV10 relaxation in VASP, 2 runs (100 atoms): 258 to 353 s each on 16 vCPUs (AMD EPYC, Intel Xeon).", "a step, with no result, 2 runs: 33 to 90 s each on 16 vCPUs (Intel Xeon).", "r²SCAN+rVV10 elastic constants in VASP, 2 runs (100 atoms): 470 to 687 s each on 16 vCPUs (AMD EPYC, Intel Xeon).", "HSE06 levels in VASP, 2 runs (100 atoms): 50 to 74 s each on 16 vCPUs (Intel Xeon).", "r²SCAN optical spectrum in VASP, 2 runs (100 atoms): 181 to 280 s each on 16 vCPUs (AMD EPYC, Intel Xeon)."]}